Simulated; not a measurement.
{"formula": "Hf3Zr3FeSn2", "space_group": "P-62m", "property": "Bader charges", "method": {"name": "r²SCAN, with Bader's analysis of the density", "program": "our DFT code", "known_error": "In our tests on over 100 crystals, our DFT code's and VASP's mean charges of an element differed by 0.01 e in the median, and by about 0.3 e at most, in perchlorates, where our DFT code's match a calculation with all the electrons."}, "notes": ["Sites are numbered by element in the order of the structure's list, and are given only where an element's atoms differ by 0.05 e or more.", "A range is over the atoms of one site, which the magnetic order or its distortion makes unlike.", "A Bader charge is not an oxidation state: in a salt it's usually smaller, and in an alloy it also counts how the atoms share the space.", "Our own script averages the atoms' charges, and gives any maximum of the density on a bond between two like atoms of a non-metal or metalloid to those atoms.", "Electrons between the atoms, as in an electride, count as an atom's unless the density has a maximum there.", "The values leave out spin–orbit coupling.", "The remaining notes are on the crystal's structure and ground state.", "r²SCAN puts the magnetic metals Cr, Fe and Co too low in energy beside many of their compounds, so one that has been made can seem unstable, most of all where that element is among its competing phases.", "r²SCAN can give a metal moments that are too large, or that the real one lacks, and can choose the wrong order."], "caution": "The crystal's structure or ground state is in some doubt; see the notes after the results.", "values": {"mean_charges_e": {"Hf": 0.86, "Zr": 1.06, "Fe": -2.28, "Sn": -1.74}, "charges_of_unlike_sites_e": {"Zr": {"from": 1.05, "to": 1.1}}, "mean_basin_volumes_Å3": {"Hf": 18.6, "Zr": 17.7, "Fe": 22.2, "Sn": 29.9}}, "structure": {"cell": {"a": 7.891, "c": 3.537}, "sites": [["Hf", "3f", 0.2393, 0, 0], ["Zr", "3g", 0.6069, 0, 0.5], ["Fe", "1b", 0, 0, 0.5], ["Sn", "2c", "1/3", "2/3", 0]], "relaxed_in": "r²SCAN", "starting_structure": "a calculated one from the Open Quantum Materials Database"}, "ground_state": {"method": "r²SCAN", "program": "our DFT code", "energy_above_hull_meV_per_atom": 25, "magnetic_order": "antiferromagnetic"}, "notes_on_the_results": {"notes": ["The remaining notes are on the crystal's structure and ground state.", "In its magnetic order, a distortion strains the crystal by up to 0.5% and shifts atoms by up to 0.09 Å, which is averaged out in the structure that is given."]}, "run_times": {"this_property": ["Our DFT code, r²SCAN single point with Bader charges (18 atoms, 336 k-points, spin-polarised): 3.2 min on 16 vCPUs (AMD EPYC)."]}}